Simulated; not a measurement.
{"material": "amorphous SiO₂/largely crystalline HfO₂ with an oxide layer of 75% Ti and 25% Mo", "family": "dipole layers between amorphous silica and largely crystalline hafnia", "design": {"dopant": "Ti", "codopant": "Mo", "share": 25}, "added_cations_1e14_per_cm2": {"Mo": 1.81, "Ti": 5.44}, "method": "Learned potentials made this structure. NEP89 quenched the two films, and PET-MAD relaxed them, and then, with every mass set to 25 u, melted the middle of the stack at 5000 K, held it at 3200 K for 4.5 ps, cooled it to 1400 K in 9 ps and then to 100 K, and relaxed it. r²SCAN at 500 eV (PAW, Γ point, dipole correction) then relaxed it for up to 12 steps, towards 0.12 eV/Å. Atoms tagged 0 stayed where the potentials put them, and those tagged 2 moved as one body. The undoped stacks' and crystalline oxides' values were calculated beforehand in the DFT code, with the same PAW files. A threshold shift is the vacuum step of a blank, which is the same stack with a layer of HfO₂, less this stack's.", "check_against_measurements": "This method missed its check: for six elements, differences between mean shifts were 0.32 V off, where 0.25 was allowed and predicting no change gives 0.44. That supports a large change's direction, and not its size. The other quantities are unchecked. No measured shift was compared for Mo. Measured with Ti alone, in other stacks: about +0.25 V for 1 nm of its oxide (Maeng et al., Applied Physics Letters 96, 082905, 2010).", "limits": "There is no silicon channel, gate metal or fixed charge, and the layer was put at the interface by hand. The potentials have no explicit long-range electrostatics. PET-MAD's energies favour large dipoles more than r²SCAN's do, so it probably exaggerates differences between layers. The slab's free faces can set its gap. The melt's height is fixed by an assumed volume for each oxide, which the added thickness mostly repeats.", "note": "This is one small glass. Its step scatters from glass to glass by 0.6 to 1.2 V, depending on the layer, so only the mean of many is a prediction. A state's shares are as the DFT code divides it among the atoms, and another division would give other shares.", "zero_of_the_shifts": "The blank only adds HfO₂ to HfO₂, which should shift nothing, yet its vacuum step lies 0.26 ± 0.05 V from that of the stack with no layer, for an unknown cause. So the zero of these shifts is unsure by about that much, and those from the blank were mostly more negative than the measured ones. This layer's mean shift is negative from the blank and positive from the stack with no layer, so the calculation doesn't show which way it moves a threshold.", "threshold_shift_of_all_cells_V": {"mean": -0.128, "standard_error": 0.061, "cells": 125, "mean_from_the_stack_with_no_layer": 0.131}, "r2SCAN": {"vacuum_step_hafnia_less_silica_eV": -0.624, "slab_gap_eV": 1.953, "highest_filled_state_shares": {"Si": 0.0, "O": 0.96, "Hf": 0.04, "Ti": 0.0, "Mo": 0.0}, "lowest_empty_state_shares": {"Si": 0.01, "O": 0.36, "Hf": 0.02, "Ti": 0.12, "Mo": 0.5}, "threshold_shift_V": -0.977, "largest_force_left_eV_per_angstrom": 0.093, "dopants": {"Mo": {"effective_coordination_number": 4.58, "oxygen_bond_angstrom": 1.817, "share_of_its_oxygens_on_Si": 0.11, "share_of_its_oxygens_on_Hf": 0.33}, "Ti": {"effective_coordination_number": 4.5, "oxygen_bond_angstrom": 1.873, "share_of_its_oxygens_on_Si": 0.29, "share_of_its_oxygens_on_Hf": 0.58}}, "Si_O_Si_bridges": 43, "oxygens_on_one_Si": 10, "O_O_bonds": 0}, "structure_from_the_learned_potentials": {"cell_angstrom": [10.5, 10.5, 29.0], "elements": "Si Si Si Si O Si O O O O O O O O Si O Si O O O O Si Si O Si O Si Si O Si O Si O O Si O O Si Si O Si O O O Si O Si O O O O O O O O Si O O O Si O O O O O O Si O O O Si O O O O Hf Hf Hf O O Hf O Hf O Hf O O Hf O O Hf Hf O O Hf Hf O O Hf Hf O O O O Hf O O Hf O Hf O O Hf O O O O O O O Hf O O O O Hf Hf O O O O O Hf Hf O O O O O O O O Hf Hf Ti O O O O O Mo Ti Ti O Ti O Ti O O O Mo O O O O O O Ti O O", "tags": "10110101010010101001100110010000001010010001110011011111001011010101111012222222211112211112212111111122111221212121221211121121221112221212222211111111111111111111111111", "positions_angstrom": [[6.941, 0.755, 9.745], [0.029, 0.477, 6.079], [2.013, 2.467, 16.051], [2.775, 2.195, 9.726], [0.359, 4.674, 5.44], [8.765, 2.49, 11.049], [9.82, 3.483, 7.462], [10.158, 1.733, 10.812], [0.684, 6.24, 7.65], [5.38, 2.985, 15.228], [0.181, 1.954, 5.428], [3.672, 9.9, 7.731], [10.018, 7.565, 9.902], [10.15, 7.222, 5.451], [5.364, 3.364, 9.109], [7.643, 7.976, 5.529], [10.259, 6.19, 9.025], [6.54, 6.491, 7.327], [8.519, 3.264, 5.159], [5.563, 10.348, 9.746], [3.766, 8.201, 12.764], [5.299, 6.483, 8.339], [2.772, 0.63, 7.13], [2.167, 2.473, 17.706], [0.752, 0.572, 10.965], [7.267, 3.893, 7.381], [9.726, 9.904, 8.6], [10.205, 7.698, 11.535], [4.418, 3.445, 7.83], [9.18, 8.419, 5.956], [9.658, 9.838, 5.28], [4.358, 3.107, 6.26], [4.987, 6.878, 5.248], [2.139, 1.494, 8.358], [10.202, 4.884, 11.785], [1.559, 10.446, 6.288], [3.134, 6.314, 11.015], [0.732, 6.16, 6.02], [6.57, 6.749, 5.739], [5.218, 7.928, 9.008], [3.713, 6.039, 5.911], [9.44, 8.628, 7.575], [3.912, 6.239, 7.515], [4.34, 2.53, 10.104], [4.418, 9.341, 9.154], [1.291, 7.972, 11.767], [8.556, 4.02, 8.336], [9.779, 0.637, 7.524], [7.532, 1.421, 11.17], [2.812, 7.579, 18.924], [2.232, 6.563, 5.518], [2.155, 3.658, 9.978], [5.561, 5.047, 9.318], [0.727, 0.074, 12.502], [8.435, 3.317, 9.724], [10.096, 9.839, 13.391], [7.074, 5.351, 5.088], [8.817, 5.601, 8.659], [6.052, 5.927, 18.632], [9.993, 3.36, 5.851], [9.666, 6.337, 12.251], [2.253, 1.134, 10.831], [3.708, 4.437, 5.563], [0.369, 10.005, 9.752], [3.584, 1.677, 6.171], [1.102, 4.537, 12.522], [7.146, 3.866, 5.757], [0.238, 5.176, 10.235], [3.278, 8.953, 10.267], [8.201, 10.322, 9.244], [2.87, 7.869, 11.419], [5.812, 2.971, 5.526], [2.095, 5.242, 17.996], [0.666, 6.672, 23.859], [7.67, 6.672, 23.852], [4.169, 0.053, 22.381], [5.918, 2.718, 23.482], [7.669, 0.055, 22.383], [5.919, 4.188, 22.089], [9.421, 6.717, 21.896], [9.418, 2.717, 23.488], [4.905, 0.74, 17.874], [4.103, 6.143, 18.16], [4.36, 4.115, 18.039], [2.35, 9.302, 19.811], [5.92, 6.716, 21.896], [9.42, 4.188, 22.098], [1.783, 5.614, 15.822], [5.692, 8.072, 14.743], [3.712, 3.718, 12.573], [7.715, 6.902, 17.894], [7.669, 5.303, 22.379], [7.665, 3.865, 23.909], [0.685, 5.224, 20.268], [0.669, 5.305, 22.384], [6.277, 1.778, 16.594], [4.432, 2.557, 20.066], [7.75, 4.398, 20.27], [9.679, 3.902, 19.834], [0.637, 1.284, 18.446], [4.033, 5.17, 20.218], [6.468, 3.81, 12.788], [2.416, 1.468, 21.899], [2.418, 9.441, 22.098], [9.1, 8.861, 20.032], [0.601, 0.048, 20.064], [4.956, 5.753, 14.016], [0.667, 0.055, 22.384], [5.921, 1.465, 21.899], [5.842, 4.106, 19.597], [2.415, 6.719, 21.901], [0.446, 2.052, 15.862], [4.169, 5.304, 22.38], [8.369, 8.149, 16.006], [4.17, 6.67, 23.854], [9.57, 8.052, 18.196], [9.418, 9.44, 22.093], [4.17, 3.863, 23.907], [10.414, 4.869, 15.74], [5.92, 9.437, 22.092], [5.731, 0.914, 19.736], [7.616, 10.415, 20.169], [6.618, 2.445, 18.555], [0.668, 1.423, 23.859], [9.544, 5.364, 18.36], [0.746, 6.677, 18.791], [2.419, 2.717, 23.484], [4.147, 10.231, 20.264], [7.667, 9.114, 23.909], [0.666, 9.115, 23.91], [0.608, 8.114, 20.179], [6.211, 8.308, 17.447], [2.788, 3.633, 19.448], [2.418, 7.968, 23.486], [4.169, 9.112, 23.908], [0.669, 3.865, 23.912], [7.731, 5.309, 16.595], [7.669, 1.422, 23.858], [7.817, 7.503, 19.833], [4.168, 1.421, 23.853], [2.419, 4.19, 22.095], [9.418, 1.468, 21.902], [5.919, 7.966, 23.482], [9.418, 7.966, 23.482], [2.553, 4.624, 11.451], [3.791, 6.496, 16.236], [0.194, 9.0, 14.637], [0.961, 2.715, 19.892], [2.314, 10.286, 18.024], [2.922, 1.204, 15.586], [5.103, 4.023, 13.737], [9.099, 4.215, 16.73], [3.683, 10.469, 16.593], [3.289, 8.92, 15.51], [9.262, 1.168, 15.776], [8.166, 2.663, 15.908], [10.14, 8.631, 16.36], [2.514, 3.807, 15.371], [9.13, 3.702, 12.084], [10.146, 10.415, 17.058], [3.946, 7.574, 14.528], [9.58, 2.69, 18.172], [5.376, 0.044, 15.647], [0.903, 7.302, 16.742], [6.44, 2.105, 8.925], [2.397, 6.569, 14.177], [9.366, 8.875, 12.281], [6.7, 9.13, 15.981], [7.668, 0.283, 16.489], [9.128, 0.456, 14.102]]}, "structure_after_r2SCAN": {"cell_angstrom": [10.5, 10.5, 29.0], "elements": "Si Si Si Si O Si O O O O O O O O Si O Si O O O O Si Si O Si O Si Si O Si O Si O O Si O O Si Si O Si O O O Si O Si O O O O O O O O Si O O O Si O O O O O O Si O O O Si O O O O Hf Hf Hf O O Hf O Hf O Hf O O Hf O O Hf Hf O O Hf Hf O O Hf Hf O O O O Hf O O Hf O Hf O O Hf O O O O O O O Hf O O O O Hf Hf O O O O O Hf Hf O O O O O O O O Hf Hf Ti O O O O O Mo Ti Ti O Ti O Ti O O O Mo O O O O O O Ti O O", "tags": "10110101010010101001100110010000001010010001110011011111001011010101111012222222211112211112212111111122111221212121221211121121221112221212222211111111111111111111111111", "positions_angstrom": [[6.937, 0.756, 9.749], [0.029, 0.477, 6.079], [1.95, 2.578, 15.917], [2.769, 2.217, 9.716], [0.359, 4.674, 5.44], [8.756, 2.495, 11.054], [9.82, 3.483, 7.462], [10.154, 1.744, 10.817], [0.684, 6.24, 7.65], [5.332, 3.068, 15.069], [0.181, 1.954, 5.428], [3.672, 9.9, 7.731], [9.987, 7.583, 9.862], [10.15, 7.222, 5.451], [5.361, 3.375, 9.113], [7.643, 7.976, 5.529], [10.253, 6.2, 9.017], [6.54, 6.491, 7.327], [8.519, 3.264, 5.159], [5.56, 10.345, 9.741], [3.723, 8.249, 12.67], [5.299, 6.483, 8.339], [2.772, 0.63, 7.13], [2.096, 2.597, 17.567], [0.762, 0.591, 10.936], [7.267, 3.893, 7.381], [9.726, 9.904, 8.6], [10.161, 7.725, 11.491], [4.418, 3.445, 7.83], [9.18, 8.419, 5.956], [9.658, 9.838, 5.28], [4.358, 3.107, 6.26], [4.987, 6.878, 5.248], [2.139, 1.494, 8.358], [10.155, 4.92, 11.788], [1.559, 10.446, 6.288], [3.095, 6.33, 10.947], [0.732, 6.16, 6.02], [6.57, 6.749, 5.739], [5.215, 7.93, 9.004], [3.713, 6.039, 5.911], [9.44, 8.628, 7.575], [3.912, 6.239, 7.515], [4.324, 2.558, 10.1], [4.412, 9.34, 9.144], [1.245, 7.972, 11.707], [8.556, 4.02, 8.336], [9.779, 0.637, 7.524], [7.525, 1.422, 11.172], [2.694, 7.73, 18.761], [2.232, 6.563, 5.518], [2.112, 3.667, 9.939], [5.572, 5.053, 9.311], [0.75, 0.063, 12.454], [8.441, 3.303, 9.714], [10.043, 9.898, 13.287], [7.074, 5.351, 5.088], [8.817, 5.601, 8.659], [5.948, 6.045, 18.483], [9.993, 3.36, 5.851], [9.606, 6.378, 12.223], [2.256, 1.164, 10.824], [3.708, 4.437, 5.563], [0.382, 10.026, 9.727], [3.584, 1.677, 6.171], [1.051, 4.573, 12.526], [7.146, 3.866, 5.757], [0.228, 5.203, 10.245], [3.231, 8.959, 10.205], [8.201, 10.328, 9.242], [2.821, 7.88, 11.357], [5.812, 2.971, 5.526], [1.988, 5.376, 17.851], [0.538, 6.839, 23.69], [7.541, 6.839, 23.683], [4.041, 0.22, 22.212], [5.79, 2.885, 23.313], [7.54, 0.222, 22.214], [5.79, 4.355, 21.92], [9.293, 6.884, 21.727], [9.29, 2.884, 23.319], [4.815, 0.835, 17.713], [3.996, 6.277, 18.049], [4.249, 4.258, 17.889], [2.225, 9.438, 19.663], [5.792, 6.883, 21.727], [9.291, 4.356, 21.929], [1.666, 5.727, 15.69], [5.612, 8.151, 14.592], [3.627, 3.723, 12.496], [7.594, 7.02, 17.753], [7.541, 5.47, 22.21], [7.536, 4.032, 23.74], [0.568, 5.356, 20.107], [0.541, 5.472, 22.215], [6.205, 1.852, 16.444], [4.306, 2.684, 19.899], [7.632, 4.54, 20.093], [9.554, 4.04, 19.669], [0.534, 1.425, 18.276], [3.91, 5.318, 20.056], [6.391, 3.934, 12.597], [2.287, 1.636, 21.73], [2.289, 9.608, 21.929], [8.977, 9.008, 19.886], [0.479, 0.192, 19.888], [4.856, 5.82, 13.894], [0.538, 0.222, 22.216], [5.792, 1.632, 21.73], [5.725, 4.227, 19.431], [2.287, 6.886, 21.732], [0.384, 2.138, 15.75], [4.04, 5.471, 22.211], [8.251, 8.229, 15.888], [4.042, 6.837, 23.686], [9.463, 8.165, 18.069], [9.289, 9.607, 21.924], [4.041, 4.03, 23.738], [10.304, 4.977, 15.576], [5.791, 9.604, 21.923], [5.597, 1.042, 19.582], [7.503, 10.562, 20.009], [6.503, 2.565, 18.39], [0.54, 1.59, 23.69], [9.435, 5.492, 18.194], [0.64, 6.812, 18.657], [2.29, 2.884, 23.316], [4.021, 10.366, 20.102], [7.539, 9.281, 23.74], [0.537, 9.282, 23.741], [0.498, 8.254, 20.035], [6.078, 8.419, 17.286], [2.664, 3.77, 19.304], [2.289, 8.135, 23.317], [4.041, 9.279, 23.74], [0.54, 4.032, 23.743], [7.608, 5.41, 16.449], [7.54, 1.589, 23.689], [7.672, 7.669, 19.669], [4.04, 1.588, 23.685], [2.29, 4.357, 21.927], [9.29, 1.635, 21.733], [5.791, 8.133, 23.313], [9.289, 8.133, 23.313], [2.473, 4.66, 11.405], [3.7, 6.617, 16.106], [0.083, 9.048, 14.536], [0.838, 2.853, 19.717], [2.209, 10.425, 17.864], [2.864, 1.328, 15.429], [5.046, 4.107, 13.593], [8.985, 4.33, 16.57], [3.578, 10.574, 16.453], [3.191, 9.045, 15.361], [9.185, 1.268, 15.606], [8.097, 2.76, 15.734], [10.01, 8.731, 16.258], [2.426, 3.932, 15.247], [9.098, 3.722, 12.076], [10.024, 10.53, 16.921], [3.851, 7.655, 14.448], [9.455, 2.823, 18.014], [5.294, 0.144, 15.5], [0.789, 7.411, 16.605], [6.431, 2.111, 8.936], [2.288, 6.68, 14.055], [9.321, 8.938, 12.169], [6.58, 9.218, 15.808], [7.593, 0.379, 16.293], [9.092, 0.568, 13.916]]}, "run_times": ["melt and quench of 2 cells with the learned potential PET-MAD, 64 runs (170 atoms): 2,052 to 5,872 s each on 4 vCPUs (AMD EPYC, Intel Xeon).", "r²SCAN relaxation, 127 runs (170 atoms): 117 to 719 s each on 16 vCPUs (AMD EPYC, Intel Xeon).", "HSE06 single point, 4 runs (170 atoms): 478 to 1,026 s each on 16 vCPUs (AMD EPYC, Intel Xeon)."]}